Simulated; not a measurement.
{"material": "amorphous SiO₂/largely crystalline HfO₂ with an oxide layer of 75% V and 25% Sr", "family": "dipole layers between amorphous silica and largely crystalline hafnia", "design": {"dopant": "V", "codopant": "Sr", "share": 25}, "added_cations_1e14_per_cm2": {"Sr": 1.81, "V": 5.44}, "method": "Learned potentials made this structure. NEP89 quenched the two films, and PET-MAD relaxed them, and then, with every mass set to 25 u, melted the middle of the stack at 5000 K, held it at 3200 K for 4.5 ps, cooled it to 1400 K in 9 ps and then to 100 K, and relaxed it. r²SCAN at 500 eV (PAW, Γ point, dipole correction) then relaxed it for up to 12 steps, towards 0.12 eV/Å. Atoms tagged 0 stayed where the potentials put them, and those tagged 2 moved as one body. The undoped stacks' and crystalline oxides' values were calculated beforehand in the DFT code, with the same PAW files. A threshold shift is the vacuum step of a blank, which is the same stack with a layer of HfO₂, less this stack's.", "check_against_measurements": "This method missed its check: for six elements, differences between mean shifts were 0.32 V off, where 0.25 was allowed and predicting no change gives 0.44. That supports a large change's direction, and not its size. The other quantities are unchecked. Measured with Sr alone, in other stacks: the most negative of five caps of unknown dose (Kirsch et al., Applied Physics Letters, 2008), whose shifts were 0.25 to 0.6 V in size (Sivasubramani et al., VLSI Symposium 2007). No measured shift was compared for V.", "limits": "There is no silicon channel, gate metal or fixed charge, and the layer was put at the interface by hand. The potentials have no explicit long-range electrostatics. PET-MAD's energies favour large dipoles more than r²SCAN's do, so it probably exaggerates differences between layers. The slab's free faces can set its gap. The melt's height is fixed by an assumed volume for each oxide, which the added thickness mostly repeats.", "note": "This is one small glass. Its step scatters from glass to glass by 0.6 to 1.2 V, depending on the layer, so only the mean of many is a prediction. A state's shares are as the DFT code divides it among the atoms, and another division would give other shares.", "zero_of_the_shifts": "The blank only adds HfO₂ to HfO₂, which should shift nothing, yet its vacuum step lies 0.26 ± 0.05 V from that of the stack with no layer, for an unknown cause. So the zero of these shifts is unsure by about that much, and those from the blank were mostly more negative than the measured ones.", "threshold_shift_of_all_cells_V": {"mean": -0.378, "standard_error": 0.071, "cells": 126, "mean_from_the_stack_with_no_layer": -0.111}, "r2SCAN": {"vacuum_step_hafnia_less_silica_eV": 0.23, "slab_gap_eV": 1.765, "highest_filled_state_shares": {"Si": 0.0, "O": 0.94, "Hf": 0.05, "Sr": 0.0, "V": 0.0}, "lowest_empty_state_shares": {"Si": 0.01, "O": 0.27, "Hf": 0.02, "Sr": 0.01, "V": 0.69}, "threshold_shift_V": -1.39, "largest_force_left_eV_per_angstrom": 0.195, "dopants": {"Sr": {"effective_coordination_number": 5.86, "oxygen_bond_angstrom": 2.604, "share_of_its_oxygens_on_Si": 0.42, "share_of_its_oxygens_on_Hf": 0.42}, "V": {"effective_coordination_number": 3.97, "oxygen_bond_angstrom": 1.721, "share_of_its_oxygens_on_Si": 0.17, "share_of_its_oxygens_on_Hf": 0.71}}, "Si_O_Si_bridges": 44, "oxygens_on_one_Si": 8, "O_O_bonds": 0}, "structure_from_the_learned_potentials": {"cell_angstrom": [10.5, 10.5, 30.0], "elements": "Si Si O O Si O Si O Si Si O O O O O O Si O O Si O O Si O O O O O Si O O O O Si O O Si Si O O Si O Si Si O O Si Si O O O O O O Si O O O O O O O Si O O Si O Si Si O O Si O O O O O O Hf O Hf O O O Hf O O O O O O O Hf O O Hf O O O Hf O Hf Hf Hf Hf O Hf O Hf Hf O Hf O O O O O Hf O O Hf Hf O O Hf Hf O O O O O O O O O Hf Hf O O O Hf O Hf Hf O Sr O O O O O V V O V Sr O O V O O O V O O O V O O", "tags": "0101000011100001110111100100111111100110000111000101011000111001111011102221111221112111112212221111212212212112212121122121211112111222112111121111111111111111111111111", "positions_angstrom": [[4.026, 0.804, 6.074], [8.593, 4.751, 13.51], [7.85, 9.579, 5.228], [7.866, 6.576, 9.841], [6.425, 9.243, 5.985], [7.815, 1.216, 8.441], [9.622, 6.257, 5.903], [5.628, 2.714, 8.721], [4.471, 8.099, 10.935], [2.516, 2.629, 10.463], [1.266, 5.542, 11.576], [0.784, 2.546, 5.383], [5.471, 4.987, 5.434], [0.204, 5.222, 5.202], [9.85, 6.064, 7.521], [5.776, 8.106, 9.995], [7.158, 2.467, 9.268], [1.496, 10.143, 9.493], [6.724, 6.075, 7.495], [7.115, 5.446, 8.939], [10.295, 4.52, 9.657], [3.581, 3.862, 10.226], [0.208, 4.35, 11.218], [9.876, 7.841, 5.556], [8.093, 5.905, 5.393], [5.042, 8.05, 12.447], [2.8, 4.302, 5.322], [1.184, 4.244, 7.395], [7.377, 8.034, 10.405], [7.188, 2.109, 10.845], [1.566, 6.304, 9.044], [2.261, 2.098, 8.983], [7.786, 1.947, 13.518], [4.686, 4.005, 9.012], [5.663, 5.141, 9.687], [3.598, 0.368, 7.607], [8.024, 10.09, 8.351], [1.883, 6.648, 10.595], [6.234, 8.931, 14.491], [4.524, 2.376, 5.918], [1.084, 0.961, 5.686], [5.212, 10.276, 5.601], [9.383, 9.387, 5.797], [2.77, 0.815, 12.698], [9.394, 4.374, 12.104], [5.36, 2.445, 12.647], [1.238, 4.073, 5.783], [2.177, 0.593, 8.396], [4.113, 4.438, 7.574], [4.87, 1.479, 15.343], [6.049, 7.687, 5.587], [3.519, 6.764, 10.776], [2.629, 0.649, 5.205], [8.153, 9.304, 9.76], [6.803, 1.58, 12.364], [6.734, 9.429, 7.587], [9.28, 9.691, 7.402], [1.032, 0.646, 7.274], [7.809, 3.954, 8.919], [1.16, 3.021, 11.252], [8.095, 0.578, 15.706], [10.432, 10.447, 5.104], [4.257, 4.004, 6.017], [0.348, 0.117, 18.45], [7.017, 4.976, 13.41], [1.891, 9.496, 10.899], [1.536, 10.356, 12.232], [0.467, 5.274, 8.415], [6.384, 8.967, 12.896], [7.524, 8.147, 12.023], [1.213, 8.052, 11.022], [6.55, 6.152, 5.9], [5.643, 9.798, 24.084], [8.108, 8.379, 22.741], [3.093, 9.922, 24.197], [3.819, 8.556, 18.965], [4.228, 3.196, 20.15], [0.449, 1.24, 22.271], [4.495, 1.485, 17.38], [0.116, 9.949, 24.24], [9.944, 1.375, 23.887], [2.612, 2.162, 13.642], [0.331, 8.181, 22.155], [6.772, 4.84, 18.389], [9.711, 4.712, 23.754], [3.43, 6.347, 16.696], [3.188, 10.46, 16.743], [9.466, 2.308, 19.722], [1.66, 3.288, 20.427], [0.349, 4.809, 22.077], [3.204, 6.579, 24.125], [8.132, 4.527, 22.57], [5.59, 1.485, 20.235], [0.708, 3.038, 24.034], [8.577, 6.404, 24.215], [6.864, 9.983, 22.514], [6.159, 1.932, 18.337], [5.743, 10.113, 16.866], [5.57, 4.988, 22.12], [2.774, 6.783, 18.633], [5.672, 1.323, 22.278], [5.563, 8.143, 19.845], [4.347, 8.261, 23.635], [2.037, 3.034, 22.508], [4.473, 9.773, 15.276], [2.86, 8.288, 22.221], [1.749, 9.985, 22.591], [9.617, 6.614, 20.236], [4.399, 1.075, 23.888], [7.693, 9.555, 16.97], [4.458, 6.233, 19.609], [9.77, 8.054, 23.792], [0.517, 6.464, 24.096], [5.554, 8.187, 21.963], [2.938, 4.826, 22.28], [9.279, 4.667, 18.732], [5.925, 1.765, 24.896], [5.693, 4.694, 20.126], [8.149, 0.459, 18.361], [8.795, 2.984, 24.596], [7.073, 6.353, 22.697], [0.321, 4.857, 20.001], [8.183, 0.894, 23.166], [2.282, 1.906, 18.233], [4.467, 4.962, 23.789], [8.209, 6.511, 18.742], [4.109, 0.609, 19.223], [6.36, 10.056, 20.484], [0.736, 6.78, 15.723], [3.624, 3.039, 23.958], [9.114, 8.315, 18.377], [6.947, 6.514, 20.486], [3.919, 0.024, 13.461], [5.696, 6.791, 24.072], [2.877, 1.17, 22.366], [1.831, 6.489, 22.527], [7.964, 3.066, 18.345], [9.357, 9.988, 20.61], [6.156, 4.318, 24.576], [6.924, 3.054, 20.389], [2.374, 10.093, 18.656], [1.603, 6.539, 20.36], [0.056, 8.4, 19.917], [6.985, 2.832, 23.656], [8.918, 8.507, 15.569], [5.848, 5.263, 16.187], [1.648, 9.778, 20.522], [4.056, 3.542, 17.644], [9.305, 2.482, 16.875], [9.197, 6.273, 13.923], [3.06, 8.389, 14.991], [2.785, 3.346, 18.897], [2.472, 6.827, 15.299], [6.635, 7.866, 18.159], [9.467, 6.931, 15.492], [4.944, 5.205, 12.377], [2.9, 5.972, 13.987], [7.001, 3.098, 16.233], [4.328, 2.467, 14.064], [3.253, 1.46, 11.274], [1.82, 4.822, 18.471], [6.427, 10.476, 12.265], [9.527, 0.647, 19.362], [4.412, 4.006, 14.568], [1.41, 8.235, 18.318], [3.506, 9.347, 10.723], [8.317, 2.316, 15.485], [8.446, 6.138, 16.587], [9.152, 3.751, 14.641]]}, "structure_after_r2SCAN": {"cell_angstrom": [10.5, 10.5, 30.0], "elements": "Si Si O O Si O Si O Si Si O O O O O O Si O O Si O O Si O O O O O Si O O O O Si O O Si Si O O Si O Si Si O O Si Si O O O O O O Si O O O O O O O Si O O Si O Si Si O O Si O O O O O O Hf O Hf O O O Hf O O O O O O O Hf O O Hf O O O Hf O Hf Hf Hf Hf O Hf O Hf Hf O Hf O O O O O Hf O O Hf Hf O O Hf Hf O O O O O O O O O Hf Hf O O O Hf O Hf Hf O Sr O O O O O V V O V Sr O O V O O O V O O O V O O", "tags": "0101000011100001110111100100111111100110000111000101011000111001111011102221111221112111112212221111212212212112212121122121211112111222112111121111111111111111111111111", "positions_angstrom": [[4.026, 0.804, 6.074], [9.033, 4.65, 13.686], [7.85, 9.579, 5.228], [7.976, 6.522, 9.775], [6.425, 9.243, 5.985], [7.815, 1.216, 8.441], [9.622, 6.257, 5.903], [5.628, 2.714, 8.721], [4.578, 8.037, 10.892], [2.618, 2.602, 10.506], [1.366, 5.524, 11.574], [0.784, 2.546, 5.383], [5.471, 4.987, 5.434], [0.204, 5.222, 5.202], [9.85, 6.064, 7.521], [5.876, 8.027, 9.932], [7.167, 2.47, 9.259], [1.587, 10.117, 9.519], [6.724, 6.075, 7.495], [7.157, 5.416, 8.907], [10.356, 4.488, 9.673], [3.608, 3.872, 10.21], [0.325, 4.321, 11.224], [9.876, 7.841, 5.556], [8.093, 5.905, 5.393], [5.209, 8.01, 12.382], [2.8, 4.302, 5.322], [1.184, 4.244, 7.395], [7.473, 7.973, 10.326], [7.273, 2.153, 10.838], [1.569, 6.306, 9.047], [2.286, 2.068, 9.034], [8.034, 1.707, 13.484], [4.706, 4.02, 9.019], [5.729, 5.124, 9.688], [3.598, 0.368, 7.607], [8.024, 10.09, 8.351], [1.975, 6.632, 10.591], [6.569, 8.882, 14.357], [4.524, 2.376, 5.918], [1.084, 0.961, 5.686], [5.212, 10.276, 5.601], [9.383, 9.387, 5.797], [3.035, 0.794, 12.759], [9.518, 4.361, 12.132], [5.613, 2.442, 12.752], [1.238, 4.073, 5.783], [2.177, 0.593, 8.396], [4.113, 4.438, 7.574], [5.126, 1.429, 15.386], [6.049, 7.687, 5.587], [3.612, 6.725, 10.738], [2.629, 0.649, 5.205], [8.211, 9.279, 9.726], [6.988, 1.518, 12.348], [6.734, 9.429, 7.587], [9.28, 9.691, 7.402], [1.032, 0.646, 7.274], [7.844, 3.93, 8.852], [1.263, 2.992, 11.295], [9.108, 0.434, 15.643], [10.432, 10.447, 5.104], [4.257, 4.004, 6.017], [1.46, -0.076, 18.647], [7.483, 5.002, 13.863], [2.046, 9.492, 10.927], [1.78, 10.358, 12.274], [0.467, 5.274, 8.415], [6.562, 8.938, 12.772], [7.672, 8.052, 11.934], [1.355, 8.049, 11.054], [6.55, 6.152, 5.9], [6.835, 9.796, 24.356], [9.3, 8.377, 23.013], [4.285, 9.92, 24.469], [5.016, 8.582, 19.293], [5.377, 3.211, 20.376], [1.632, 1.226, 22.544], [5.886, 1.379, 17.423], [1.308, 9.947, 24.512], [11.136, 1.373, 24.159], [2.883, 2.134, 13.719], [1.524, 8.151, 22.426], [7.899, 4.754, 18.652], [10.903, 4.71, 24.026], [4.394, 6.354, 16.836], [4.252, 10.432, 17.067], [10.506, 2.015, 19.909], [2.816, 3.27, 20.725], [1.563, 4.811, 22.36], [4.396, 6.577, 24.397], [9.324, 4.525, 22.842], [6.687, 1.491, 20.486], [1.9, 3.036, 24.306], [9.769, 6.403, 24.487], [8.056, 9.981, 22.786], [7.436, 1.831, 18.616], [6.736, 10.1, 16.697], [6.756, 5.001, 22.389], [3.984, 6.773, 18.866], [6.864, 1.321, 22.55], [6.767, 8.148, 20.13], [5.54, 8.259, 23.907], [3.229, 3.032, 22.78], [5.0, 9.82, 15.299], [4.052, 8.286, 22.493], [2.941, 9.983, 22.863], [10.775, 6.529, 20.59], [5.591, 1.073, 24.16], [8.584, 9.401, 17.012], [5.677, 6.229, 19.77], [10.962, 8.052, 24.064], [1.709, 6.462, 24.368], [6.754, 8.175, 22.231], [4.13, 4.824, 22.552], [10.507, 4.59, 19.049], [7.117, 1.763, 25.168], [6.812, 4.687, 20.416], [9.273, 0.109, 18.38], [9.987, 2.982, 24.868], [8.266, 6.351, 22.969], [1.566, 4.867, 20.302], [9.375, 0.893, 23.438], [3.085, 1.909, 18.582], [5.659, 4.96, 24.061], [9.404, 6.424, 19.039], [5.244, 0.748, 19.325], [7.484, 10.071, 20.735], [1.552, 6.56, 15.932], [4.816, 3.037, 24.23], [10.469, 8.006, 18.565], [8.12, 6.508, 20.729], [4.163, -0.048, 13.511], [6.888, 6.789, 24.344], [4.069, 1.168, 22.638], [3.023, 6.487, 22.799], [9.14, 3.062, 18.816], [10.446, 9.777, 20.769], [7.348, 4.316, 24.848], [8.034, 3.045, 20.721], [3.539, 10.113, 18.945], [2.805, 6.552, 20.596], [1.281, 8.273, 20.161], [8.177, 2.83, 23.928], [9.684, 8.269, 15.688], [6.622, 4.905, 16.441], [2.789, 9.771, 20.793], [5.134, 3.311, 17.819], [9.615, 2.593, 16.951], [9.915, 5.998, 14.138], [3.53, 8.47, 15.34], [3.874, 3.222, 19.123], [3.267, 6.815, 15.55], [7.849, 7.948, 18.407], [10.296, 6.7, 15.674], [5.472, 5.269, 12.637], [3.683, 6.145, 14.126], [7.231, 2.498, 16.045], [4.582, 2.48, 14.182], [3.438, 1.485, 11.316], [3.036, 4.786, 18.741], [6.566, 10.432, 12.113], [10.576, 0.365, 19.467], [4.783, 3.984, 14.753], [2.656, 8.21, 18.554], [3.652, 9.318, 10.688], [8.792, 2.096, 15.481], [9.413, 5.903, 16.828], [9.612, 3.445, 14.579]]}, "run_times": ["melt and quench of 2 cells with the learned potential PET-MAD, 64 runs (169 atoms): 2,301 to 7,429 s each on 4 vCPUs (AMD EPYC, Intel Xeon).", "r²SCAN relaxation, 128 runs (169 atoms): 111 to 795 s each on 16 vCPUs (AMD EPYC, Intel Xeon).", "HSE06 single point, 4 runs (169 atoms): 723 to 1,147 s each on 16 vCPUs (AMD EPYC, Intel Xeon)."]}